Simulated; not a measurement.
{"formula": "C12H16CdN2O10", "space_group": "P-1", "property": "orbital make-up of the electronic states", "method": {"name": "r²SCAN+rVV10, with Löwdin's projections of the states", "program": "our DFT code", "known_error": "In our tests on 61 crystals, our DFT code and VASP agreed within 0.05 eV on a centre and 1 point on a share nine times in ten, but another choice of orbitals often changes a share by 10 to 60% of itself, and typically moves a centre by 0.1 eV, or by 0.3 for an early metal's d and 0.7 for a metal's p."}, "notes": ["Our DFT code projects the states on free atoms' orbitals, made orthogonal by Löwdin's method, and our own script averages over energy, so counts and shares are approximate.", "A shell's centre is the mean energy of the middle 80% of its filled states, over all its element's atoms, and its marks are the means around their 10% and 90% points. Its count includes its share of the bonds, so a formally empty shell has one too.", "In our tests against measurement (in arXiv:1505.05245 and arXiv:2007.11150), r²SCAN put the d states of Zn and Cd 1.6 to 3.2 eV too high.", "Energies are from the valence-band top, and states are counted down to −12 eV, or −17 for Cd 4d. A shell may have gaps between its marks, so its centre is a mean and needn't be a level. Weight in a distant band can pull a mark far out, and the centre too.", "The shares of the highest filled and the lowest empty state are means over any states that are degenerate with them. Those within 0.3 eV can differ, since a flatter band nearby can outweigh that state.", "The rest of the states lies in shells that aren't named, such as most elements' outer s, or in no orbital, as between the atoms. Most metals' empty p shells aren't projected on, so their neighbours' counts and shares take in part of that weight.", "The remaining notes are on the crystal's structure and ground state.", "In a crystal of molecules, the gap in r²SCAN+rVV10 was typically 35 to 45% narrower than by G₀W₀ in our tests."], "caution": "Some of these results are doubtful; see the notes after them.", "structure": {"cell": {"a": 7.212, "b": 7.074, "c": 8.828, "alpha": 72.55, "beta": 66.47, "gamma": 62.5}, "sites": [["N", "2i", 0.0575, 0.8606, 0.2548], ["H", "2i", 0.1655, 0.6597, 0.6815], ["H", "2i", 0.2291, 0.2318, 1.0092], ["H", "2i", 0.2535, 0.1378, 0.6204], ["H", "2i", 0.2616, 0.5534, 1.0028], ["H", "2i", 0.3096, 0.2206, 0.8167], ["H", "2i", 0.3727, 0.8541, 0.1499], ["H", "2i", 0.3964, 0.6681, 0.8373], ["H", "2i", 0.5184, 0.7117, 0.518], ["Cd", "1a", 0, 0, 0], ["C", "2i", 0.0612, 0.2539, 0.4526], ["C", "2i", 0.0966, 0.1762, 0.6075], ["C", "2i", 0.1377, 0.7138, 0.5607], ["C", "2i", 0.2365, 0.3037, 0.3029], ["C", "2i", 0.2514, 0.823, 0.2647], ["C", "2i", 0.297, 0.7537, 0.4161], ["O", "2i", 0.2074, 0.3544, 0.1628], ["O", "2i", 0.2622, 0.1446, 0.9266], ["O", "2i", 0.2487, 0.6734, 0.9106], ["O", "2i", 0.4014, 0.2956, 0.3276], ["O", "2i", 0.4969, 0.7287, 0.4091]], "relaxed_in": "r²SCAN+rVV10", "starting_structure": "a measured one from the Crystallography Open Database"}, "values": {"filled_shells": {"N 2p": {"electrons_per_atom": 3.6, "centre_eV": -4.46, "lower_mark_eV": -10.0, "upper_mark_eV": -1.1}, "H 1s": {"electrons_per_atom": 0.5, "centre_eV": -6.77, "lower_mark_eV": -9.9, "upper_mark_eV": -3.6}, "Cd 4d": {"electrons_per_atom": 10.0, "centre_eV": -6.25, "lower_mark_eV": -7.0, "upper_mark_eV": -4.2}, "C 2p": {"electrons_per_atom": 2.6, "centre_eV": -5.29, "lower_mark_eV": -10.1, "upper_mark_eV": -0.9}, "O 2p": {"electrons_per_atom": 4.9, "centre_eV": -3.81, "lower_mark_eV": -8.1, "upper_mark_eV": -0.9}}, "shares_within_0.3_eV_of_the_valence_band_top_percent": {"C 2p": 70, "O 2p": 27, "N 2p": 2, "the rest": 1}, "shares_within_0.3_eV_of_the_conduction_band_bottom_percent": {"C 2p": 75, "O 2p": 13, "N 2p": 8, "H 1s": 1, "the rest": 4}, "shares_of_the_highest_filled_state_percent": {"C 2p": 73, "O 2p": 24, "N 2p": 1, "the rest": 1}, "shares_of_the_lowest_empty_state_percent": {"C 2p": 75, "O 2p": 12, "N 2p": 7, "H 1s": 1, "the rest": 5}}, "ground_state": {"method": "r²SCAN+rVV10", "program": "our DFT code", "energy_above_hull_meV_per_atom": 151, "magnetic_order": "none"}, "notes_on_the_results": {"notes": ["What a shell has below the lowest energy that is counted, as in the 2s bands of N, O and F, is left out, so its count can be short. That limit may run through a band here, so the marks and centres of C 2p may depend on it.", "The remaining notes are on the crystal's structure and ground state.", "Its volume ends 6% smaller than in the measured structure from which it began. The calculation leaves out thermal and zero-point expansion."]}, "run_times": {"this_property": ["Our DFT code, r²SCAN+rVV10 single point with density of states (41 atoms, 48 k-points, 567-point k-mesh for the density of states): 1.7 min on 16 vCPUs (Intel Xeon)."]}}